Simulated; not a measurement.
{"formula": "RbKFe2P2", "space_group": "P4mm", "property": "magnetic moments under pressure", "method": {"name": "r²SCAN+rVV10, from cells of slightly less and more volume with the shape and atoms relaxed, at 0 K", "program": "dft", "known_error": "In our tests of r²SCAN on three strongly magnetic metals, the net moment's fall with pressure was within 12% of the measured one in two of them, but three times too small in YFe₂, and in 29 crystals whose d ln m/d ln V was 1 or more, another meta-GGA found no magnetic order in half, and typically differed by a factor of two in the rest."}, "notes": ["Its molecules, chains or layers are only weakly bound to one another, so the modulus, and any slope per GPa, is rough.", "The remaining notes are on the crystal's structure and ground state.", "In square sheets of Fe in tetrahedra, r²SCAN gives moments that are too large, and often a gap. Real crystals with such sheets are mostly metals, with smaller moments or, as in FeSe and LiFeAs, no magnetic order.", "r²SCAN+rVV10 can give a metal moments that are too large, or that the real one lacks, and can choose the wrong order."], "caution": "Some of these results are doubtful; see the notes after them.", "structure": {"cell": {"a": 3.856, "c": 11.006}, "sites": [["Rb", "1a", 0, 0, 0], ["K", "1b", 0.5, 0.5, 0.4258], ["Fe", "2c", 0.5, 0, 0.7041], ["P", "1a", 0, 0, 0.5883], ["P", "1b", 0.5, 0.5, 0.8196]], "relaxed_in": "r²SCAN+rVV10", "starting_structure": "a calculated one from the Open Quantum Materials Database"}, "values": {"log_moment_slope_with_log_volume": 0.31, "hydrostatic_bulk_modulus_GPa": 12.9}, "ground_state": {"method": "r²SCAN+rVV10", "program": "dft", "energy_above_hull_meV_per_atom": 0, "magnetic_order": "antiferromagnetic"}, "notes_on_the_results": {"notes": ["With 2% less and more volume (steps of 0.02 in ln V), and the shape and atoms relaxed, in the same magnetic order, the pressure changes by +0.28 and −0.24 GPa, which is a bulk modulus of 12.9 GPa. Each 1% of volume changes a by 0.15% and c by 0.70%.", "The integral of the spin density's size, which is 0.99 μB per atom, changes by −0.66% when squeezed and by +0.60% when stretched, so d ln m/d ln V is 0.31.", "Its elastic constants give a hydrostatic bulk modulus of 11.9 GPa instead, so the modulus and any slopes are rough.", "The remaining notes are on the crystal's structure and ground state.", "In its magnetic order, a distortion strains the crystal by up to 1.7% and shifts atoms by up to 0.03 Å, which is averaged out in the structure that is given."]}, "run_times": {"this_property": ["r²SCAN+rVV10 relaxation in a fixed cell, 6 runs (24 atoms, 160 k-points, spin-polarised): from 2.2 min (5 steps) to 3.9 min (4 steps) on 16 vCPUs (Intel Xeon), summing to 18 min."]}}